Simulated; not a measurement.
{"film": "amorphous LaAlO₃", "guest": "Hf", "method": "Plane-wave PAW DFT in our DFT code, at Γ, in fixed periodic cells with one added atom of the guest. Many starts were proposed by a learned potential, and r²SCAN found every structure here, with a cutoff of 330 eV, coarse grids and a held total spin. Energies are single points at those structures, with a free spin and the program's search for lower electronic states, in r²SCAN, r²SCAN+rVV10 and PBEsol at 570 eV, and in HSE06 and DD-PBE0 at 510 eV. (The cutoffs are smooth, and the program's warnings quote their upper ends, 10% higher.) Another method may prefer another site, spin or path than r²SCAN's. DD-PBE0 is PBE0 with 1/ε∞ of exact exchange, here 0.29. A full shell with a wide gap was tested for a magnetic state only in r²SCAN. There is no spin–orbit coupling, and no thermal or zero-point term. A cell's highest filled and lowest empty Kohn–Sham levels are given where they lie at the guest, shifted for its images, which can put them outside the gap.", "cells": "The film is modelled by 6 periodic cells, with no surface, which were chosen from 8 for a low energy and a wide gap. First the learned potential PET-MAD-S 1.6 quenched them from the melt at a median rate of about 60 K/ps, with springs to keep hot anions from pairing. r²SCAN, in an earlier build of our DFT code, then aged each by keeping whichever of over 100 local disturbances lowered it, and r²SCAN+rVV10 relaxed it to zero stress. This record uses 2 of them.", "check_against_measurements": "We found no measured energy of solution or charge level to check these against. Ten ions' bonds in silica, two silicate glasses and As₂Se₃ were a mean of 3.7% from those in X-ray absorption, and mostly too long, which missed our mark of 3%. The measured ions have compensating charges nearby, which these lack, and six are in a glass of another composition.", "known_errors": "Cells scatter by a median 0.14 eV, and in 10 trials another seed's first search moved the stablest energy by a mean of 0.15 eV (each about 6% of a typical one), and at worst by 0.65 eV. In cells four times as large, 9 energies at charge +1 moved by a mean of 0.02 eV (about 1%), 16 at +2 by 0.10 eV (2%), and 10 at higher charges by 0.25 eV (5%), and at worst by 0.53 eV. About a tenth of charged sites have a potential that is centred away from the guest, and can be further off. VASP's r²SCAN, at the same structures, differed from 21 energies of solution by a mean of 0.04 eV (1.5%). A search twice as hard found a site over 0.1 eV lower for 16 of 81 charges, and ended that much higher for 3. Real films have rarer and deeper sites, and other defects, than a few small cells do, and their density may differ.", "film_alone": {"atoms_in_a_cell": {"Al": 21, "La": 21, "O": 63}, "density_g_per_cm3": 4.99, "r²SCAN_permittivity_at_Γ_as_a_median_of_three_cells": {"static": 16.14, "optical": 3.48}, "gap_at_Γ_eV": {"r²SCAN": 4.15, "r²SCAN+rVV10": 4.06, "PBEsol": 3.61, "HSE06": 5.2, "DD-PBE0": 6.3}}, "definitions": "An energy of solution is that of moving one atom from its own crystal (hcp Hf, relaxed in each semilocal method on a dense mesh), or from the vacuum, to the lowest site found in a cell. Any electrons go to or from the middle of that method's gap. A real contact sets another Fermi level, and each eV higher adds the charge × 1 eV, so a negative energy needn't mean that the metal dissolves. A charge is the whole cell's, and needn't be the guest's oxidation state. Its images are corrected by Kumagai and Oba's scheme. Charges from 0 to +4 were tried. A learned potential relaxed over 100 starts in a cell, in its voids and its bonds, and at each charge r²SCAN relaxed the lowest few and some others. In cell 1 r²SCAN also started from low sites found there for W, Ru and Mn. In cell 2 r²SCAN also started from low sites found there for Ti and Ru. The guest replaces no atom, so a slow reaction with the film could end lower. A charge has values only if r²SCAN leaves no loose electron, hole or spin in the film in at least half of the cells, though the film's own bonds may take up or give a pair of electrons. A level under 0 or over the gap lies in a band. Two of the film's atoms count as bonded up to 0.33 Å over their covalent radii's sum, unless both are Si, Ge, B or P and they share two or more N, O or C neighbours. A bond is listed as broken or made only if their distance also changes by over 0.5 Å, and a metal's contacts with metals, Si or Ge aren't listed.", "stablest_charge_at_mid-gap": {"r²SCAN": "+4", "r²SCAN+rVV10": "+4", "PBEsol": "+4", "HSE06": "+4", "DD-PBE0": "+4"}, "its_mean_energy_of_solution_eV": {"from_its_crystal": {"r²SCAN": -4.22, "r²SCAN+rVV10": -4.53, "PBEsol": -4.19}, "from_the_free_atom": {"r²SCAN": -10.59, "r²SCAN+rVV10": -11.21, "PBEsol": -11.25, "HSE06": -11.0, "DD-PBE0": -11.34}}, "references'_moments_μB": {"the_free_atom": 2.0}, "methods_agree_on": {"the_sign_from_its_crystal": true, "the_sign_from_the_free_atom": true}, "by_charge": {"+4": {"mean_from_its_crystal_eV": {"r²SCAN": -4.22, "r²SCAN+rVV10": -4.53, "PBEsol": -4.19}, "mean_from_the_free_atom_eV": {"r²SCAN": -10.59, "r²SCAN+rVV10": -11.21, "PBEsol": -11.25, "HSE06": -11.0, "DD-PBE0": -11.34}, "r²SCAN_lowest_sites": {"cell 1": {"from_its_crystal_eV": -3.71, "charge_correction_in_that_eV": 1.62, "film's_bonds_changed": {"broken": {"Al–O": 1, "La–O": 10}, "made": {"La–O": 7}}, "neighbours_Å": "O 2.00, O 2.03, O 2.10, O 2.14, O 2.17, O 2.22", "guest's_Bader_charge_e": 2.68, "cell's_moment_μB": 0, "atoms_within_3.6_Å_of_the_guest_xyz": "O 1.87 0.16 0.70; O -0.32 -1.89 0.66; O 0.86 -0.01 -1.92; O -0.15 2.13 -0.15; O -1.93 -0.22 -0.98; O -1.06 0.26 1.93; La -2.57 2.03 -0.84; La 2.07 -2.08 1.67; O 1.70 -2.82 -1.01; La 3.03 0.75 -1.55; Al -2.36 -1.43 -2.17; Al -0.44 3.35 1.13"}, "cell 2": {"from_its_crystal_eV": -4.74, "charge_correction_in_that_eV": 1.57, "film's_bonds_changed": {"broken": {"Al–O": 1, "La–O": 17}, "made": {"Al–O": 1, "La–O": 10}}, "neighbours_Å": "O 1.97, O 2.04, O 2.05, O 2.05, O 2.15, O 2.49", "guest's_Bader_charge_e": 2.62, "cell's_moment_μB": 0, "atoms_within_3.6_Å_of_the_guest_xyz": "O -0.86 -1.77 -0.01; O 1.94 0.46 -0.42; O -0.26 0.68 -1.91; O 0.09 1.27 1.60; O -2.02 0.73 0.17; O 1.48 -1.25 1.56; Al -1.66 1.30 1.81; Al 2.84 -0.65 0.57; Al -0.16 -0.37 -3.33; O 0.32 -2.00 -2.87; La -3.20 -1.38 0.42"}}}}, "charges_with_no_value": {"0": "In r²SCAN an electron lies in the film, away from the guest, in most or all of the cells.", "+1": "In r²SCAN an electron lies in the film, away from the guest, in most or all of the cells.", "+2": "In r²SCAN an electron lies in the film, away from the guest, in most or all of the cells.", "+3": "In r²SCAN an electron lies in the film, away from the guest, in most or all of the cells."}, "run_times": ["the guest's starting places, by geometry alone, 2 runs: 6 s each on 4 vCPUs (AMD EPYC 9755).", "relaxations with a learned potential, and not DFT, 20 runs (106 atoms): 3 to 18 s each on one shared H100.", "relaxations at each charge, in r²SCAN at the searches' cutoff, in our DFT code, 2 runs (106 atoms): 84 to 124 s each on one H100.", "relaxations at each charge, in r²SCAN at the searches' cutoff, in our DFT code, 4 runs (106 atoms): 229 to 2,394 s each on 4 vCPUs (AMD EPYC 9755).", "single points in r²SCAN, then r²SCAN+rVV10, then PBEsol, with the search for lower states, in our DFT code, 6 runs (105 to 106 atoms): 85 to 589 s each on 8 vCPUs (AMD EPYC, AMD EPYC 9755, Intel Xeon).", "single points in HSE06, then DD-PBE0, with the search for lower states, in our DFT code, 2 runs (105 atoms): 16 to 19 s each on one H200.", "relaxations of the film with the guest taken out, in r²SCAN at the searches' cutoff, in our DFT code, 4 runs (105 atoms): 490 to 675 s each on 4 vCPUs (AMD EPYC 9755).", "single points in HSE06, then DD-PBE0, with the search for lower states, in our DFT code, 4 runs (106 atoms): 24 to 48 s each on one H100.", "single points in r²SCAN, with the search for lower states, in our DFT code, 3 runs (105 atoms): 80 to 167 s each on 8 vCPUs (AMD EPYC 9755).", "the free atom in r²SCAN, in our DFT code (1 atoms): 132 s on 8 vCPUs (AMD EPYC).", "the free atom in r²SCAN+rVV10, in our DFT code (1 atoms): 177 s on 8 vCPUs (AMD EPYC).", "the free atom in PBEsol, in our DFT code (1 atoms): 54 s on 8 vCPUs (AMD EPYC).", "the free atom in HSE06, in our DFT code (1 atoms): 108 s on 8 vCPUs (AMD EPYC).", "the free atom in DD-PBE0, in our DFT code (1 atoms): 158 s on 8 vCPUs (AMD EPYC 9755).", "the guest's own crystal, relaxed in r²SCAN, in our DFT code (2 atoms): 23 s on 8 vCPUs (AMD EPYC).", "the guest's own crystal, relaxed in r²SCAN+rVV10, in our DFT code (2 atoms): 26 s on 8 vCPUs (AMD EPYC).", "the guest's own crystal, relaxed in PBEsol, in our DFT code (2 atoms): 13 s on 8 vCPUs (AMD EPYC)."]}